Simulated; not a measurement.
{"formula": "BaLaMgSbO6", "space_group": "F-43m", "property": "Bader charges", "method": {"name": "r²SCAN, with Bader's analysis of the density", "program": "our DFT code", "known_error": "In our tests on over 100 crystals, our DFT code's and VASP's mean charges of an element differed by 0.01 e in the median, and by about 0.3 e at most, in perchlorates, where our DFT code's match a calculation with all the electrons."}, "notes": ["A Bader charge is not an oxidation state: in a salt it's usually smaller, and in an alloy it also counts how the atoms share the space.", "Our own script averages the atoms' charges, and gives any maximum of the density on a bond between two like atoms of a non-metal or metalloid to those atoms.", "The values leave out spin–orbit coupling.", "The remaining notes are on the crystal's structure and ground state.", "The gap in r²SCAN is typically 20 to 30% too narrow, by our tests."], "caution": "The crystal's structure or ground state is in some doubt; see the notes after the results.", "values": {"mean_charges_e": {"Ba": 1.56, "La": 2.2, "Mg": 1.77, "Sb": 3.06, "O": -1.43}, "mean_basin_volumes_Å3": {"Ba": 20.3, "La": 19.1, "Mg": 4.4, "Sb": 8.3, "O": 13.0}}, "structure": {"cell": {"a": 8.038}, "sites": [["Ba", "4a", 0, 0, 0], ["La", "4b", 0.5, 0.5, 0.5], ["Mg", "4c", 0.25, 0.25, 0.25], ["Sb", "4d", 0.75, 0.75, 0.75], ["O", "24g", 0.5048, 0.25, 0.25]], "relaxed_in": "r²SCAN", "starting_structure": "a calculated one from the Alexandria database"}, "ground_state": {"method": "r²SCAN", "program": "our DFT code", "energy_above_hull_meV_per_atom": 50, "magnetic_order": "none"}, "notes_on_the_results": {"notes": ["The remaining notes are on the crystal's structure and ground state.", "The crystal lies 50 meV per atom above another structure of this formula, one from our own calculations in space group P2_1/m."]}, "run_times": {"this_property": ["Our DFT code, r²SCAN single point with Bader charges (10 atoms, 7×7×7 k-mesh): 11 s on 4 vCPUs (AMD EPYC)."]}}